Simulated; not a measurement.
{"formula": "BaAgF4", "space_group": "I4/mcm", "property": "relaxed structure and formation energy", "method": {"name": "r²SCAN", "program": "dft", "known_error": "On oxides and halides in our tests, it missed measured formation enthalpies by 0.07 eV per atom and volumes by 1% on average. Its competing phases and elements may have used any of our builds. Put on one zero, their energies agreed within 0.13 meV per atom in nine of ten, but about one magnetic run in fifty ended in another state."}, "notes": ["A learned potential took the relaxation's first steps, and DFT finished it. No distortion of lower symmetry was looked for, except any that an order of spins or orbitals brings, so the crystal may be unstable against one.", "The hull is built from a list of measured and predicted phases of these elements, in the same method. Most of those were relaxed by a learned potential and then loosely by DFT, which in a few left the potential's cell as it was.", "In our tests the cohesive energies of 22 transition metals missed by 0.4 eV per atom on average, and a compound carries its elements' errors in proportion.", "The formation energy is relative to fcc Ag, bcc Ba and F₂ molecules.", "Its gap is called direct or indirect in the zone of the magnetic cell, which is twice as large as the crystal's primitive cell and folds its bands.", "r²SCAN can choose the wrong magnetic order, or give one to a crystal that really has none."], "caution": "Some of these results are doubtful; see the notes after them.", "values": {"formation_energy_eV_per_atom": -2.765, "energy_above_hull_meV_per_atom": 0, "cohesive_energy_eV_per_atom": 4.17, "band_gap_eV": 1.33, "gap_is_direct": false, "least_direct_gap_eV": 1.42, "density_g_per_cm3": 5.03, "volume_Å3_per_atom": 17.66, "magnetic_order": "antiferromagnetic", "kind_of_order_is_decided_in_this_method": true, "net_moment_μB_per_formula_unit": 0.0, "dimensions_of_bonding": 3, "is_polar": false, "nearest_neighbours_Å": {"Ag–F": 2.09, "Ba–F": 2.66}, "neighbours": {"Ag": "4 F at 2.09 Å [AgF₄ square, angles 87 to 93°]", "Ba": "8 F at 2.66 Å", "F": "1 Ag at 2.09 Å and 2 Ba at 2.66 Å"}, "lowest_mixture_of_other_formulas": [{"formula": "AgF2", "space_group": "Pbca", "share_of_atoms": 0.5, "formation_energy_eV_per_atom": -1.328, "structure_is_from": "the Materials Project"}, {"formula": "BaF2", "space_group": "Fm-3m", "share_of_atoms": 0.5, "formation_energy_eV_per_atom": -4.183, "structure_is_from": "the Materials Project"}], "energy_above_that_mixture_meV_per_atom": -9}, "structure": {"cell": {"a": 6.078, "c": 11.474}, "sites": [["Ag", "4d", 0, 0.5, 0], ["Ba", "4a", 0, 0, 0.25], ["F", "16l", 0.1766, 0.6766, 0.125]], "relaxed_in": "r²SCAN", "before_relaxation": {"source": "a calculated one, made by putting other elements into a structure from the Materials Project or the Crystallography Open Database and relaxing it with the learned potential PET-OMat", "space_group": "I4/mcm", "cell": {"a": 6.208, "c": 11.55}, "sites": [["Ag", "4d", 0, 0.5, 0], ["Ba", "4a", 0, 0, 0.25], ["F", "16l", 0.1742, 0.6742, 0.1267]]}}, "notes_on_the_results": {"notes": ["Through its 4 F, Ag shares corners with 8 Ba. Through its 8 F, Ba shares edges with 4 Ba, and corners with 8 Ag.", "Another structure of this formula, one built by analogy in space group Cmc2_1, lies 34 meV per atom above the crystal.", "The relaxed crystal is itself among the listed phases, one from OQMD.", "Without a U, the gap in r²SCAN of a compound with moments on an open d shell can be several times too narrow."]}, "run_times": {"relaxation_and_ground_state": ["r²SCAN single point, 10 runs: from 5 s (12 atoms, 32 k-points, light settings) to 15 s (12 atoms, 200 k-points, spin-polarised) on 4 vCPUs (AMD EPYC), summing to 1.8 min.", "r²SCAN single point, 2 runs (24 atoms, spin-polarised): 11 s (100 k-points) and 12 s (32 k-points, light settings) on 16 vCPUs (AMD EPYC).", "r²SCAN relaxation (12 atoms, 75 k-points, spin-polarised, 5 steps): 6 s on 16 vCPUs (AMD EPYC).", "r²SCAN single point with band energies, 2 runs (24 atoms, 100 k-points, spin-polarised): 14 s (bands at 17 k-points) and 16 s (bands at 25 k-points) on 16 vCPUs (AMD EPYC).", "Together these used 23 vCPU-minutes."]}}